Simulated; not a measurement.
{"material": "6 layers of InSe, stacked as AbbA BccB CaaC AbbA BccB CaaC", "series": ["6 layers of InSe: the stacking changes", "InSe in rhombohedral (ABC) stacking: the number of layers changes"], "method": "Plane-wave PAW DFT in VASP, with static nuclei and a dipole correction, for a free-standing stack. It's relaxed in r²SCAN+rVV10 at 380 eV and 9×9 k-points, and again in each of rev-vdW-DF2, optB86b-vdW and LDA, on that method's own lattice. The lattice is the lone layer's. HSE06-D3(BJ) gives single points on the r²SCAN+rVV10 structures, at 350 eV and 6×6 k-points. Levels are generalised Kohn–Sham ones, on the mesh and the lines of symmetry, or for HSE06 on its mesh and at the main method's edges and valleys. Spin–orbit coupling is left out unless it's named, and starts with spin were tried in r²SCAN+rVV10. Each layer's type of structure is assumed, and it may never have been made in that form. The stacking is chosen, and keeps its threefold symmetry. It needn't be the lowest. The FFT grids are set by hand, so that compared runs share them, and VASP warns wherever one is under its accurate size.", "definitions": "A stacking's letters are its planes' sites from the bottom, with capitals for the anions and a space between layers. Two layers are parallel if the sites run the same way from the first plane of each to its second. The binding energy is against the layers alone on the same lattice, per area of one interface, and a spacing is between the facing planes of atoms. The potential's step is the electrostatic potential in the vacuum above less that below, and so is positive where the dipole points up. An electron's vacuum level is that much higher below than above. The polarisation is the dipole per area, which is ε₀ times the step. The moved electrons are those that cross the middle of a gap as the layers are put together.", "known_errors": ["Against measurements, r²SCAN+rVV10's mean absolute error, as a share of their mean, is 16% for the steps of BN's and four dichalcogenides' parallel stacks of 2 to 6 layers (chiefly Wang et al., arXiv:2108.07659, and Cao et al., arXiv:2407.20303; 14 values, mostly too low; 18% in changes between like cases, with 13 of 16 the right way; mark met); 0.3% for hexagonal layers' lattice constants, against their bulk crystals' (11 values, mostly too high; 2.2% in changes between like cases, with 53 of 53 the right way; mark met); 1.6% for the distances between layers' middles, against their bulk crystals' (13 values, mostly too high; 3.4% in changes between like cases, with 67 of 67 the right way; mark met). The marks are our own, and were set beforehand.", "r²SCAN+rVV10's steps are 10% off measured ones in bilayers and 20% in thicker stacks, for BN and dichalcogenides. It puts MoS₂'s above those of WS₂, MoSe₂ and WSe₂, where the one study of all four puts it lowest.", "The LDA has no long-range dispersion. Its binding energies in an early sample of bilayers differ from r²SCAN+rVV10's by 34% (144 cases, mostly below, and 50% at worst).", "Band edges and gaps weren't checked against measurements. These methods' gaps, HSE06's included, are usually under a free layer's quasiparticle gap."], "doubts": ["Some of these results are doubtful; see the notes after them."], "layers": [{"layer": "InSe", "structure": "of GaSe's type", "r²SCAN+rVV10": {"own_lattice_constant_A": 4.005, "strain_percent": 0.0, "size_of_its_own_step_V": 0.0}}], "each_layer_against_the_one_below": ["parallel", "parallel", "parallel", "parallel", "parallel"], "lattice_constant_A": {"r²SCAN+rVV10": 4.005, "rev-vdW-DF2": 4.035, "optB86b-vdW": 4.022, "LDA": 3.951}, "binding_energy_meV_per_A2": {"r²SCAN+rVV10": 14.9, "LDA": 10.18}, "spacings_from_the_bottom_A": {"r²SCAN+rVV10": [3.121, 3.117, 3.117, 3.118, 3.121], "rev-vdW-DF2": [3.013, 3.005, 3.002, 3.004, 3.014], "optB86b-vdW": [3.014, 3.007, 3.005, 3.007, 3.015], "LDA": [2.866, 2.865, 2.871, 2.866, 2.867]}, "potential's_step_mV": {"r²SCAN+rVV10": -1.5, "rev-vdW-DF2": -26.9, "optB86b-vdW": -31.3, "LDA": -48.0}, "methods_agree_on_its_sign": "too small to tell in some", "polarisation_pC_per_m": {"r²SCAN+rVV10": -0.013, "rev-vdW-DF2": -0.238, "optB86b-vdW": -0.277, "LDA": -0.425}, "rise_of_the_mean_potential_at_the_atoms_from_each_layer_to_the_next_mV": {"r²SCAN+rVV10": [13.0, 0.4, -0.3, -1.0, -14.6], "rev-vdW-DF2": [14.7, -0.9, -4.1, -8.7, -28.7], "rev-vdW-DF2 with spin–orbit coupling": [14.8, -0.6, -4.0, -8.7, -28.7], "optB86b-vdW": [12.9, -2.4, -5.3, -9.2, -28.0], "LDA": [9.4, -5.9, -8.1, -12.1, -33.8]}, "electrons_moved_up_across_each_gap_1e12_per_cm2": {"r²SCAN+rVV10": [0.19, 0.27, 0.28, 0.29, 0.41]}, "gap_eV": {"r²SCAN+rVV10": 1.048, "rev-vdW-DF2": 0.467, "rev-vdW-DF2 with spin–orbit coupling": 0.446, "optB86b-vdW": 0.544, "LDA": 0.538, "HSE06": 1.378}, "valence_and_conduction_edges_against_the_vacuum_above_eV": {"r²SCAN+rVV10": [-5.644, -4.596], "rev-vdW-DF2": [-5.568, -5.1], "rev-vdW-DF2 with spin–orbit coupling": [-5.537, -5.09], "optB86b-vdW": [-5.544, -5.0], "LDA": [-5.485, -4.946], "HSE06": [-5.845, -4.467]}, "their_places": {"r²SCAN+rVV10": ["0.07 of the way from Γ to K, with 7%, 18%, 26%, 26%, 17% and 6% on the layers from the bottom", "Γ, with 9%, 17%, 22%, 23%, 18% and 11% on the layers from the bottom"], "rev-vdW-DF2 with spin–orbit coupling": ["0.12 of the way from Γ to K, with 7%, 16%, 24%, 25%, 18% and 9% on the layers from the bottom", "Γ, with 12%, 16%, 18%, 19%, 18% and 16% on the layers from the bottom"], "HSE06": ["Γ, with 7%, 18%, 26%, 26%, 17% and 6% on the layers from the bottom", "Γ, with 8%, 16%, 22%, 23%, 19% and 11% on the layers from the bottom"]}, "r²SCAN+rVV10_structure": {"cell_A": [[3.4685, -2.0026, 0.0], [3.4685, 2.0026, 0.0], [0.0, 0.0, 63.0]], "fractional_positions": {"Se": "0.0000 0.0000 0.1216; 0.0000 0.0000 0.2065; 0.3333 0.3333 0.2561; 0.3333 0.3333 0.3409; 0.6667 0.6667 0.3904; 0.6667 0.6667 0.4753; 0.0000 0.0000 0.5247; 0.0000 0.0000 0.6096; 0.3333 0.3333 0.6591; 0.3333 0.3333 0.7440; 0.6667 0.6667 0.7935; 0.6667 0.6667 0.8784", "In": "0.3333 0.3333 0.1420; 0.3333 0.3333 0.1862; 0.6667 0.6667 0.2764; 0.6667 0.6667 0.3206; 0.0000 0.0000 0.4107; 0.0000 0.0000 0.4550; 0.3333 0.3333 0.5450; 0.3333 0.3333 0.5893; 0.6667 0.6667 0.6794; 0.6667 0.6667 0.7236; 0.0000 0.0000 0.8138; 0.0000 0.0000 0.8581"}}, "notes_on_the_results": {"doubts": ["At HSE06's coarser settings r²SCAN+rVV10's step is 2.6 mV, in place of -1.5, so HSE06's isn't given."]}, "run_times": ["r²SCAN+rVV10 relaxation in VASP, 3 runs (4 atoms): 139 to 407 s each on 8 vCPUs (AMD EPYC, Intel Xeon).", "r²SCAN+rVV10 relaxation in VASP, 2 runs (24 atoms): 853 to 2,955 s each on 32 vCPUs (AMD EPYC).", "r²SCAN+rVV10 single point and bands in VASP (24 atoms): 1,547 s on 32 vCPUs (AMD EPYC).", "rev-vdW-DF2 relaxation in VASP, 2 runs (4 atoms): 170 to 175 s each on 8 vCPUs (AMD EPYC).", "rev-vdW-DF2 relaxation in VASP (24 atoms): 542 s on 32 vCPUs (AMD EPYC).", "rev-vdW-DF2 single point and bands in VASP (24 atoms): 677 s on 32 vCPUs (AMD EPYC).", "rev-vdW-DF2 single point and bands with spin–orbit coupling in VASP (24 atoms): 2,550 s on 32 vCPUs (AMD EPYC).", "optB86b-vdW relaxation in VASP, 2 runs (4 atoms): 178 to 196 s each on 8 vCPUs (AMD EPYC).", "optB86b-vdW relaxation in VASP (24 atoms): 647 s on 32 vCPUs (AMD EPYC).", "optB86b-vdW single point and bands in VASP (24 atoms): 700 s on 32 vCPUs (AMD EPYC).", "LDA relaxation in VASP, 2 runs (4 atoms): 49 to 117 s each on 8 vCPUs (AMD EPYC).", "LDA relaxation in VASP (24 atoms): 1,060 s on 32 vCPUs (AMD EPYC).", "LDA single point and bands in VASP (24 atoms): 597 s on 32 vCPUs (AMD EPYC).", "r²SCAN+rVV10 single points with spin in VASP (24 atoms): 5,545 s on 32 vCPUs (Intel Xeon).", "r²SCAN+rVV10 single points of the layers, together and alone, in VASP (24 atoms): 1,219 s on 32 vCPUs (AMD EPYC).", "HSE06-D3(BJ) single point in VASP (24 atoms): 5,393 s on 32 vCPUs (AMD EPYC)."]}